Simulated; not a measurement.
{"formula": "Au8Si", "space_group": "I4/mmm", "property": "plasma frequency and Fermi velocity", "method": {"name": "r²SCAN", "program": "The DFT code and BoltzTraP2 26.3.1", "known_error": "In our tests on 28 metals, its plasma frequencies missed the measured ones by 13% in the median and were mostly too high, most of all in the magnets Fe and FeSn, at 1.7 and 2.6 times the measured."}, "notes": ["BoltzTraP2 interpolated the bands from 5832 irreducible k-points. The sums over the Fermi surface are at 300 K, without spin–orbit coupling. The plasma frequency is Drude's, unscreened. All electrons are taken to have one mean free path λ, which isn't calculated. Correlations that make electrons heavier are left out."], "values": {"plasma_frequency_eV": 6.3, "rms_fermi_velocity_1e5_m_per_s": 9.06, "resistivity_times_mean_free_path_1e-16_ohm_m2": 11.6, "lowest_plasma_frequency_eV": 6.1, "highest_plasma_frequency_eV": 6.68, "resistivity_times_mean_free_path_along_best_axis_1e-16_ohm_m2": 10.1, "resistivity_times_mean_free_path_along_worst_axis_1e-16_ohm_m2": 12.6}, "structure": {"cell": {"a": 8.753, "c": 4.059}, "sites": [["Au", "8h", 0.3373, 0.3373, 0], ["Au", "8i", 0.3304, 0, 0], ["Si", "2a", 0, 0, 0]], "relaxed_in": "r²SCAN", "starting_structure": "a calculated one from the Alexandria database"}, "ground_state": {"method": "r²SCAN", "program": "dft", "energy_above_hull_meV_per_atom": 116, "magnetic_order": "none"}, "notes_on_the_results": {"notes": ["The plasma frequency is 6.10 eV in the ab plane and 6.68 along c, with a root mean square of 6.30. On their own k-mesh, these sums have 0.32 states per eV and atom at the Fermi level.", "The resistivity times λ is 12.6 × 10⁻¹⁶ Ω m² in the ab plane and 10.1 along c, with a harmonic mean of 11.6."]}, "run_times": {"this_property": ["r²SCAN single point with band energies (9 atoms, 320 k-points, bands at 78 k-points): 15 s on 4 vCPUs (Intel Xeon).", "r²SCAN single point with band energies, 18 runs (9 atoms, 320 k-points): from 9 s (bands at 134 k-points) to 43 s (bands at 320 k-points) on 16 vCPUs, summing to 4.7 min.", "BoltzTraP2, band interpolation and Boltzmann transport, 5 runs (9 atoms, 5 bands): from 9 s (78 irreducible k-points) to 37 s (2,112 irreducible k-points) on 4 vCPUs (Intel Xeon), summing to 93 s.", "BoltzTraP2, band interpolation and Boltzmann transport (9 atoms, 5 bands, 5,832 irreducible k-points): 3.2 min on 32 vCPUs (AMD EPYC).", "Together these used 3.1 vCPU-hours."]}}